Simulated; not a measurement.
{"formula": "Li4(BH4)(NH2)3", "space_group": "I2_13", "property": "Bader charges", "method": {"name": "r²SCAN, with Bader's analysis of the density", "program": "our DFT code", "known_error": "In our tests on over 100 crystals, our DFT code's and VASP's mean charges of an element differed by 0.01 e in the median, and by about 0.3 e at most, in perchlorates, where our DFT code's match a calculation with all the electrons."}, "notes": ["Sites are numbered by element in the order of the structure's list, and are given only where an element's atoms differ by 0.05 e or more.", "A Bader charge is not an oxidation state: in a salt it's usually smaller, and in an alloy it also counts how the atoms share the space.", "Our own script averages the atoms' charges, and gives any maximum of the density on a bond between two like atoms of a non-metal or metalloid to those atoms.", "The remaining notes are on the crystal's structure and ground state.", "The gap in r²SCAN is typically 20 to 30% too narrow, by our tests."], "caution": "The crystal's structure or ground state is in some doubt; see the notes after the results.", "values": {"mean_charges_e": {"Li": 0.89, "B": 1.78, "N": -1.51, "H": -0.08}, "charges_of_unlike_sites_e": {"H1": -0.68, "H2": 0.32, "H3": 0.31, "H4": -0.67}, "mean_basin_volumes_Å3": {"Li": 3.3, "B": 3.6, "N": 19.6, "H": 6.8}}, "structure": {"cell": {"a": 10.472}, "sites": [["Li", "8a", 0.267, 0.267, 0.267], ["Li", "12b", 0.7304, 0, 0.25], ["Li", "12b", 0.9676, 0, 0.25], ["B", "8a", 0.1385, 0.1385, 0.1385], ["N", "24c", 0.1104, 0.3675, 0.8475], ["H", "8a", 0.0713, 0.0713, 0.0713], ["H", "24c", 0.0547, 0.4468, 0.8568], ["H", "24c", 0.0721, 0.3346, 0.3689], ["H", "24c", 0.1056, 0.1324, 0.2501]], "relaxed_in": "r²SCAN", "starting_structure": "a measured one from the Crystallography Open Database"}, "ground_state": {"method": "r²SCAN", "program": "our DFT code", "energy_above_hull_meV_per_atom": 5, "magnetic_order": "none"}, "notes_on_the_results": {"notes": ["The remaining notes are on the crystal's structure and ground state.", "Its volume ends 6% smaller than in the measured structure from which it began, which is beyond the usual error."]}, "run_times": {"this_property": ["Our DFT code, r²SCAN single point with Bader charges (72 atoms, 4×4×4 k-mesh): 17 s on 16 vCPUs (AMD EPYC)."]}}